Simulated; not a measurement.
{"title": "an adsorbed RuCl taking Cl from the terrace, and leaving as RuCl₂, on Ru(10-10) with 1 Cl on the cell's terrace", "sort": "a metal adatom's uptake of a ligand, and its desorption", "process": "chemical etching, by neutral molecules or atoms in a vacuum, with no ions, light or solvent", "equation": "*RuCl + *Cl → RuCl₂(g)", "notation": "A star marks an atom or group that is bound to the metal, and (g) one molecule in the gas. The adatom is written with every ligand that touches it, whether or not that also touches the terrace.", "surface": "Ru(10-10), with one Ru adatom as *RuCl, and 1 further Cl on the terrace in each cell (1.1 per nm²). A learned potential relaxed 240 arrangements, and DFT 3 of the lowest that have just those ligands on the adatom, a further Cl near it and a whole terrace. The lowest that kept those ligands and the terrace in DFT is used, and another form may be lower.", "series": [{"series": "A metal's adatom takes a ligand from the terrace and desorbs (the element that it takes: Cl; the atoms of that element that it already has: 1; its other ligands, which are O atoms: 0; the atoms of that element on the cell's terrace: 1)", "what_changes": "the metal and its face", "here": "Ru on Ru(10-10)"}, {"series": "A metal's adatom takes a ligand from the terrace and desorbs (the metal and its face: Ru on Ru(10-10); the atoms of that element that it already has: 1; its other ligands, which are O atoms: 0; the atoms of that element on the cell's terrace: 1)", "what_changes": "the element that it takes", "here": "Cl"}, {"series": "A metal's adatom takes a ligand from the terrace and desorbs (the metal and its face: Ru on Ru(10-10); the element that it takes: Cl; its other ligands, which are O atoms: 0; the atoms of that element on the cell's terrace: 1)", "what_changes": "the atoms of that element that it already has", "here": 1}, {"series": "A metal's adatom takes a ligand from the terrace and desorbs (the metal and its face: Ru on Ru(10-10); the element that it takes: Cl; the atoms of that element that it already has: 1; the atoms of that element on the cell's terrace: 1)", "what_changes": "its other ligands, which are O atoms", "here": 0}, {"series": "A metal's adatom takes a ligand from the terrace and desorbs (the metal and its face: Ru on Ru(10-10); the element that it takes: Cl; the atoms of that element that it already has: 1; its other ligands, which are O atoms: 0)", "what_changes": "the atoms of that element on the cell's terrace", "here": 1}], "method": {"slab": "The slab was cut from the bulk crystal, with 8 atomic layers. The lowest 4 are held at the bulk's places. For this record DFT relaxed all but the 32 held atoms of the slab's 67 (Ru₆₅Cl₂), in a periodic cell of 10.79 by 10.07 Å at 122° (0.92 nm²) that is 22.5 Å high.", "dft": "Plane-wave PAW DFT, with a cutoff of 510 eV (around which the plane waves fade out), a 3×3 mesh of k-points centred on Γ, Gaussian smearing of 0.2 eV and a dipole correction. Each gas is one molecule in a box, at the same cutoff. Structures were converged on r²SCAN+rVV10's own forces, to 0.03 eV/Å unless a doubt says otherwise, by our optimiser, in which a learned potential only chooses the next point. Each energy is then a single point with a search for lower electronic states, magnetic ones included.", "search": "Paths were searched with the potential PET-MAD (PET-MAD-S 1.6, learned from r²SCAN without spin), with D3(BJ) added. From 2 choices of reacting atoms it relaxed 108 poses with the bonds half made, tried to climb from 16 of them to saddles, and drove the bonds from 10 other starts, and found 10 paths, repeats included. The choices were of these sorts: with Cl pulled along the terrace; with Cl pulled off the terrace. One of the lowest paths was then tried in DFT. Each saddle has a negative curvature in DFT, and was followed down on both sides. A lower path, or another reaction altogether, may exist. Beside those counts, a second search from 32 new starts, with another learned potential, offered DFT one further path. The path that is given came from it. Lastly, a learned potential tried 255 hops, turns and uptakes, in search of a lower route, with any minima that the terrace's symmetry or an exchange of like atoms relates taken as one. That gave none that DFT confirmed as clearly lower.", "zero_point_terms": "They are harmonic, from the vibrations of 8 atoms at and around the reacting bonds, with all the others held.", "warnings": "The optimiser's points go through the program's interface for dynamics, which can warn of a trajectory's energy whenever the search jumps to an unrelated structure. A real change of electronic state at a given structure shows against its single point, and is then listed as a doubt."}, "known_errors": ["This sort of step hasn't been checked against measurements. In a related check of 14 measured bonds of H, O, Cl and I atoms to metals, r²SCAN+rVV10 overbound by a mean 12% (28% in the four with a halogen), where RPBE erred by 5%.", "In 25 such steps whose site and path were searched again, from other seeds and harder, the barrier moved by a mean 0.09 eV (16%). It fell by 0.1 to 0.2 eV in four, and rose by 0.1 to 0.5 eV in six. ", "Energies are electronic ones, extrapolated to no smearing, with no zero-point, thermal or entropy terms and no spin–orbit coupling. They hold for this slab and coverage, and the slab's size wasn't varied for this case.", "The adatom stands for one that a step edge, an ion or earlier etching has supplied, and the cost of making it isn't included. Real metals often etch through a thicker reacted layer, or as dimers and trimers, which weren't calculated."], "doubts": ["The leaving molecule has an open shell, for which semilocal DFT without spin–orbit coupling is less sure. That bears only on the energies to the gas.", "Some of these results are doubtful; see the notes after them."], "reacting_bonds": {"mechanism_searched": "The adatom binds one more Cl, which may also stay bound to the terrace. The path ends at the adsorbed RuCl₂, if that has a minimum, and the desorption is then given only as an energy.", "bonds_to_form": ["Ru65–Cl67"], "bonds_free_to_break_or_stay": ["Ru58–Cl67"]}, "outcome": "One saddle was found on the path. The step's largest rise is from the surface before the step to the products apart. The barrier's saddle is that of the approach across the terrace, with the new bond's atoms still 3.4 Å apart. At the path's end the new ligand is on 1 terrace atom.", "values": [{"quantity": "barrier", "definition": "The energy of the saddle less that of the surface before the step.", "eV": {"r²SCAN+rVV10": 0.45, "rev-vdW-DF2": 0.45, "RPBE": 0.41}, "agreement": "The slab's 2 methods with dispersion span 0.00 eV, or 0% of r²SCAN+rVV10's value.", "zero_point_term_to_add_eV": {"r²SCAN+rVV10": -0.01}}, {"quantity": "reverse barrier", "definition": "The energy of the saddle less that of the path's end.", "eV": {"r²SCAN+rVV10": 0.16, "rev-vdW-DF2": 0.13, "RPBE": 0.05}, "agreement": "The slab's 2 methods with dispersion span 0.03 eV, or 19% of r²SCAN+rVV10's value.", "zero_point_term_to_add_eV": {"r²SCAN+rVV10": -0.01}}, {"quantity": "largest rise", "definition": "Each method's own largest rise from one state to a later one, between the reactants and the products, among the states that it calculated. In r²SCAN+rVV10 it's from the surface before the step to the products apart.", "eV": {"r²SCAN+rVV10": 6.02, "rev-vdW-DF2": 6.36, "RPBE": 4.67}, "agreement": "The slab's 2 methods with dispersion span 0.34 eV, or 6% of r²SCAN+rVV10's value.", "zero_point_term_to_add_eV": {"r²SCAN+rVV10": -0.04}}, {"quantity": "reaction energy", "definition": "The energy of the products apart less that of the surface before the step. It's negative where the step releases energy. The surface after was relaxed from this path's end, and may not be in its lowest form.", "eV": {"r²SCAN+rVV10": 6.02, "rev-vdW-DF2": 6.36, "RPBE": 4.67}, "agreement": "The slab's 2 methods with dispersion agree on the sign, and span 0.34 eV, or 6% of r²SCAN+rVV10's value. RPBE, without dispersion, has the same sign as r²SCAN+rVV10.", "zero_point_term_to_add_eV": {"r²SCAN+rVV10": -0.04}}, {"quantity": "reaction energy before anything leaves", "definition": "The energy of the path's end less that of the surface before the step. The path's end may not be the adsorbed product's lowest form.", "eV": {"r²SCAN+rVV10": 0.29, "rev-vdW-DF2": 0.33, "RPBE": 0.36}, "zero_point_term_to_add_eV": {"r²SCAN+rVV10": 0.0}}, {"quantity": "desorption energy of what leaves", "definition": "The energy of the products apart less that of the path's end. It includes the surface's relaxation afterwards, and no barrier to it was searched for. The path's end may not be the adsorbed product's lowest form.", "eV": {"r²SCAN+rVV10": 5.73, "rev-vdW-DF2": 6.03, "RPBE": 4.31}, "agreement": "The slab's 2 methods with dispersion agree on the sign, and span 0.30 eV, or 5% of r²SCAN+rVV10's value. RPBE, without dispersion, has the same sign as r²SCAN+rVV10.", "zero_point_term_to_add_eV": {"r²SCAN+rVV10": -0.04}}, {"quantity": "reaction energy to the lowest adsorbed product found", "definition": "The energy of the lowest adsorbed product of a separate search, to which no path was calculated, less that of the surface before the step. In it the adatom is on 4 terrace atoms, and has Cl at 2.44 Å (on 2 terrace atoms) and Cl at 2.44 Å (on 2 terrace atoms).", "eV": {"r²SCAN+rVV10": -0.05, "rev-vdW-DF2": -0.02, "RPBE": 0.06}, "agreement": "The slab's 2 methods with dispersion agree on the sign, and span 0.03 eV. RPBE, without dispersion, has the opposite sign to r²SCAN+rVV10."}, {"quantity": "desorption energy from the lowest adsorbed product found", "definition": "The energy of the products apart less that of this adsorbed product. No barrier to it was searched for.", "eV": {"r²SCAN+rVV10": 6.07, "rev-vdW-DF2": 6.38, "RPBE": 4.61}, "agreement": "The slab's 2 methods with dispersion agree on the sign, and span 0.31 eV, or 5% of r²SCAN+rVV10's value. RPBE, without dispersion, has the same sign as r²SCAN+rVV10."}], "rate_constants": {"about": "log₁₀ of rates in s⁻¹ over one saddle at one site, by harmonic transition-state theory. Each takes its method's energies, and r²SCAN+rVV10's quantum vibrations of the atoms that the zero-point terms cover, with those under 50 cm⁻¹ raised to that. The spread is that of the methods with dispersion. It isn't the whole error, since tunnelling, other paths, anharmonic motion and the other atoms' entropy are left out. None is given where a barrier is too low for the theory, or from a molecule that the method binds by under 3kT. They haven't been checked against measurements, and aren't rates of growth or etching.", "tables": [{"of": "From the surface before the step over the saddle. The products lie above this saddle, so the whole step can be far slower.", "rates": [{"celsius": 25, "log10_per_second": {"r²SCAN+rVV10": 5.1, "rev-vdW-DF2": 5.1, "RPBE": 5.9}, "spread_in_decades": 0.0}, {"celsius": 250, "log10_per_second": {"r²SCAN+rVV10": 8.4, "rev-vdW-DF2": 8.4, "RPBE": 8.8}, "spread_in_decades": 0.0}, {"celsius": 600, "log10_per_second": {"r²SCAN+rVV10": 10.1, "rev-vdW-DF2": 10.1, "RPBE": 10.4}, "spread_in_decades": 0.0}]}, {"of": "Backwards from the path's end over the saddle.", "rates": [{"celsius": 25, "log10_per_second": {"r²SCAN+rVV10": 10.0, "rev-vdW-DF2": 10.6, "RPBE": 11.9}, "spread_in_decades": 0.6}, {"celsius": 250, "log10_per_second": {"r²SCAN+rVV10": 11.2, "rev-vdW-DF2": 11.5, "RPBE": null}, "spread_in_decades": 0.3}, {"celsius": 600, "log10_per_second": {"r²SCAN+rVV10": 11.8, "rev-vdW-DF2": 12.0, "RPBE": null}, "spread_in_decades": 0.2}]}]}, "notes": ["In rev-vdW-DF2 the atoms' moments differ much from r²SCAN+rVV10's in the surface before the step, the saddle, the path's end and the surface after the step.", "In RPBE the atoms' moments differ much from r²SCAN+rVV10's in the surface before the step, the saddle, the path's end and the surface after the step."], "states": {"about": "All of these are r²SCAN+rVV10's, unless a key names another method. An atom's number is its place in the cell, and a bonded neighbour is any atom within about 1.3 times the sum of the covalent radii, which at a saddle can be a mere contact. Energies count from the surface before the step, with any arriving gas far away. An imaginary wavenumber is from DFT's curvature along a direction that the optimiser's model gave, so its size is a lower limit. Atoms' moments are Hirshfeld's. Where a molecule has no bound empty level, its LUMO is a state of its box. A d band's centre is taken from 10 eV below the Fermi level to 5 eV above. The dipole is the whole cell's, and is positive where its positive end is on top.", "in_order": [{"state": "the surface before the step", "is": "a minimum", "energy_eV": 0.0, "lengths_Å": {"Ru65–Cl67": 4.67, "Ru58–Cl67": 2.4}, "bonded_neighbours_Å": {"Ru58": "Cl67 2.40, 8 Ru at 2.61 to 2.73", "Ru65": "Ru63 2.48, Ru55 2.51, Ru49 2.55, Ru62 2.60, Cl66 2.53", "Cl67": "Ru58 2.40, Ru60 2.40"}, "bader_charges_e": {"Ru58": 0.14, "Ru65": 0.18, "Cl67": -0.49}, "moments_muB": {"cell": 0.01, "Ru58": -0.49, "Ru65": -1.38, "Cl67": 0.0}, "work_function_eV": 4.85, "d_band_centres_from_the_fermi_level_eV": {"Ru58": -1.79, "Ru65": -1.52}, "cell's_moment_by_method_muB": {"r²SCAN+rVV10": 0.0, "rev-vdW-DF2": 0.0, "RPBE": 0.0}, "dipole_e_Å": 0.01}, {"state": "the path's start", "is": "a minimum", "energy_eV": 0.0, "lengths_Å": {"Ru65–Cl67": 4.68, "Ru58–Cl67": 2.4}}, {"state": "the saddle", "is": "a saddle", "energy_eV": 0.45, "lengths_Å": {"Ru65–Cl67": 3.36, "Ru58–Cl67": 3.45}, "angles_deg": {"Ru58–Cl67–Ru65": 121}, "imaginary_wavenumber_per_cm": 72, "bonded_neighbours_Å": {"Ru58": "8 Ru at 2.58 to 2.70", "Ru65": "Ru63 2.49, Ru55 2.51, Ru49 2.58, Ru62 2.61, Cl66 2.54", "Cl67": "Ru60 2.29"}, "bader_charges_e": {"Ru58": 0.02, "Ru65": 0.25, "Cl67": -0.52}, "moments_muB": {"cell": -0.62, "Ru58": -0.53, "Ru65": -1.49, "Cl67": 0.02}, "work_function_eV": 5.02, "dipole_e_Å": -0.07}, {"state": "the path's end", "is": "a minimum", "energy_eV": 0.29, "lengths_Å": {"Ru65–Cl67": 2.51, "Ru58–Cl67": 4.05}, "bonded_neighbours_Å": {"Ru58": "8 Ru at 2.59 to 2.70", "Ru65": "Ru55 2.50, Ru63 2.52, Ru62 2.63, Ru49 2.63, Cl67 2.51, Cl66 2.60", "Cl67": "Ru60 2.41, Ru65 2.51"}, "bader_charges_e": {"Ru58": -0.02, "Ru65": 0.34, "Cl67": -0.52}, "moments_muB": {"cell": -0.77, "Ru58": -0.6, "Ru65": -1.48, "Cl67": -0.04}, "work_function_eV": 4.95, "dipole_e_Å": -0.04}, {"state": "the surface after the step", "is": "a minimum", "bonded_neighbours_Å": {"Ru58": "8 Ru at 2.60 to 2.70"}, "bader_charges_e": {"Ru58": -0.05}, "moments_muB": {"cell": 0.0, "Ru58": -0.77}, "work_function_eV": 4.86, "cell's_moment_by_method_muB": {"r²SCAN+rVV10": 0.0, "rev-vdW-DF2": 0.0, "RPBE": 0.0}, "dipole_e_Å": 0.01}, {"state": "the leaving gas", "is": "a molecule of RuCl₂", "lengths_Å": {"Ru65–Cl67": 2.23}, "bonded_neighbours_Å": {"Ru65": "Cl66 2.23, Cl67 2.23", "Cl67": "Ru65 2.23"}, "bader_charges_e": {"Ru65": 1.02, "Cl67": -0.51}, "moments_muB": {"molecule": 4.0, "Ru65": 3.38, "Cl66": 0.31, "Cl67": 0.31}, "homo_lumo_gap_eV": {"r²SCAN+rVV10": 1.46}}]}, "structures": {"about": "Positions in Å of the reacting groups and the atoms that hold them, with the vacuum along +z. The minima and saddles are r²SCAN+rVV10's. The slab is periodic in its plane, so two bonded atoms may be printed a cell apart.", "the path's start": "Ru49 4.06 5.33 13.00; Ru55 1.34 5.30 13.01; Ru58 -2.68 3.19 13.74; Ru60 -0.03 3.18 13.77; Ru62 2.71 3.21 13.75; Ru63 2.69 7.44 13.70; Ru64 5.38 3.18 13.75; Ru65 2.68 5.42 15.13; Cl66 3.98 3.38 15.86; Cl67 -1.37 3.16 15.76", "the saddle": "Ru49 4.06 5.34 13.00; Ru55 1.33 5.31 12.99; Ru58 -2.70 3.20 13.71; Ru60 -0.01 3.14 13.78; Ru62 2.72 3.21 13.73; Ru63 2.69 7.44 13.71; Ru64 5.39 3.18 13.75; Ru65 2.62 5.40 15.14; Cl66 3.97 3.37 15.85; Cl67 -0.17 3.73 15.99", "the path's end": "Ru49 4.05 5.34 13.02; Ru55 1.34 5.32 12.97; Ru58 -2.70 3.19 13.70; Ru60 -0.01 3.19 13.79; Ru62 2.72 3.19 13.71; Ru63 2.69 7.43 13.71; Ru64 5.40 3.18 13.75; Ru65 2.54 5.37 15.17; Cl66 4.07 3.38 15.82; Cl67 0.54 4.07 15.96"}, "notes_on_the_results": {"doubts": ["In r²SCAN+rVV10 this slab is slightly lower with weak magnetic moments, which are probably an artefact of the functional."]}, "run_times": ["search for an adatom's site with the learned potential PET-MAD and D3(BJ), 2 runs (67 atoms): 376 to 645 s each on 16 vCPUs (AMD EPYC).", "r²SCAN+rVV10 relaxation, with the learned potential PET-MAD choosing the steps, 11 runs (64 to 67 atoms): 207 to 1,880 s each on 16 vCPUs (AMD EPYC 9755, Intel Xeon, Intel Xeon 6975P-C).", "r²SCAN+rVV10 single point, with a search for lower electronic states, 14 runs (64 to 67 atoms): 2,048 to 7,277 s each on 16 vCPUs (AMD EPYC, AMD EPYC 9755, Intel Xeon, Intel Xeon 6975P-C, Intel Xeon Platinum 8259CL, Intel Xeon Platinum 8375C).", "r²SCAN+rVV10 relaxations of a molecule in the DFT code, from several shapes and spins (3 atoms): 1,335 s on 8 vCPUs (AMD EPYC).", "search for the step's paths with the learned potential PET-MAD and D3(BJ) (67 atoms): 894 s on 16 vCPUs (AMD EPYC).", "starts for a second search with the learned potential PET-MAD and D3(BJ) (67 atoms): 289 s on 8 vCPUs (AMD EPYC).", "searches for saddles and their ends with a learned potential, and not DFT, 6 runs (67 atoms): 11 to 52 s each on one shared H100.", "single points on a second search's paths with the learned potential PET-MAD and D3(BJ) (67 atoms): 28 s on 4 vCPUs (AMD EPYC).", "r²SCAN+rVV10 search for saddles and their ends in the DFT code, with the learned potential PET-MAD choosing the steps (67 atoms): 2,864 s on 16 vCPUs (Intel Xeon).", "r²SCAN+rVV10 relaxation of a molecule in the DFT code, with the learned potential PET-MAD choosing the steps, 2 runs (3 atoms): 97 to 156 s each on 8 vCPUs (AMD EPYC, Intel Xeon 6975P-C).", "r²SCAN+rVV10 single point of a molecule in the DFT code, with a search for lower electronic states, 2 runs (3 atoms): 40 to 65 s each on 8 vCPUs (AMD EPYC, Intel Xeon 6975P-C).", "rev-vdW-DF2 single point of a molecule in the DFT code, with a search for lower electronic states (3 atoms): 30 s on 8 vCPUs (AMD EPYC 9755).", "RPBE single point of a molecule in the DFT code, with a search for lower electronic states (3 atoms): 12 s on 8 vCPUs (AMD EPYC 9755).", "rev-vdW-DF2 single point, with a search for lower electronic states, 2 runs (67 atoms): 410 to 692 s each on 16 vCPUs (Intel Xeon, Intel Xeon 6975P-C).", "RPBE single point, with a search for lower electronic states, 2 runs (67 atoms): 433 to 624 s each on 16 vCPUs (AMD EPYC 9755, Intel Xeon).", "rev-vdW-DF2 single points on 3 structures in the DFT code, with a search for lower electronic states (67 atoms): 1,626 s on 16 vCPUs (Intel Xeon).", "RPBE single points on 3 structures in the DFT code, with a search for lower electronic states (67 atoms): 1,688 s on 16 vCPUs (Intel Xeon 6975P-C).", "r²SCAN+rVV10 force constants by finite differences in the DFT code, 4 runs (64 to 67 atoms): 2,337 to 4,807 s each on 16 vCPUs (AMD EPYC, Intel Xeon, Intel Xeon 6975P-C).", "r²SCAN+rVV10 force constants by finite differences in the DFT code (3 atoms): 123 s on 8 vCPUs (AMD EPYC 9755).", "relaxations with a learned potential, and not DFT (67 atoms): 1 s on one shared H100.", "r²SCAN+rVV10 rough relaxation of a proposed saddle across its mode in the DFT code, with the learned potential PET-MAD choosing the steps, 3 runs (67 atoms): 904 to 1,263 s each on 16 vCPUs (AMD EPYC 9755)."]}